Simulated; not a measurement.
{"formula": "Ac2H4Se", "space_group": "R-3m", "property": "electric field gradients and quadrupole couplings", "method": {"name": "r²SCAN", "program": "dft", "known_error": "In our tests on 74 crystals, 83 quadrupole couplings of various elements lay typically 10% from the measured ones, and within 25% four times in five, though small ones can be far off."}, "notes": ["The gradients are for atoms at rest. Vzz is the tensor's principal value of largest size. A coupling is the size of eQVzz/h, for the isotope's tabulated quadrupole moment Q (Stone, IAEA, INDC(NDS)-0833, 2021). A site's number counts its element's sites in the structure's order.", "We haven't compared a gradient at Ac with measurement, so the known error doesn't cover it.", "Our tests had no ²H.", "The values leave out spin–orbit coupling.", "The remaining notes are on the crystal's structure and ground state.", "The gap in r²SCAN is typically 20 to 30% too narrow, by our tests."], "values": {"sites": {"Ac": {"Vzz_1e21_V_per_m2": 12.8, "asymmetry": 0.0}, "H1": {"Vzz_1e21_V_per_m2": 0.118, "asymmetry": 0.0, "Vzz_axis": "along c (towards a neighbouring Ac)", "isotope": "2H", "quadrupole_coupling_size_MHz": 0.0082, "highest_NQR_line_MHz": 0.0061}, "H2": {"Vzz_1e21_V_per_m2": -0.36, "asymmetry": 0.0, "Vzz_axis": "along c", "isotope": "2H", "quadrupole_coupling_size_MHz": 0.025, "highest_NQR_line_MHz": 0.019}, "Se": {"Vzz_1e21_V_per_m2": 0.59, "asymmetry": 0.0}}}, "structure": {"cell": {"a": 4.235, "c": 23.565}, "sites": [["Ac", "6c", 0, 0, 0.2435], ["H", "6c", 0, 0, 0.1362], ["H", "6c", 0, 0, 0.4326], ["Se", "3a", 0, 0, 0]], "relaxed_in": "r²SCAN", "starting_structure": "a calculated one from the Alexandria database"}, "ground_state": {"method": "r²SCAN", "program": "dft", "energy_above_hull_meV_per_atom": 0, "magnetic_order": "none"}, "run_times": {"this_property": ["r²SCAN single point with electric field gradients (7 atoms, 392 k-points): 14 s on 4 vCPUs (Intel Xeon)."]}}